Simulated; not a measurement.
{"formula": "InGa3N4", "space_group": "P3m1", "property": "point defect", "of": {"defect": "interstitial H"}, "method": {"name": "DD-RSH-CAM supercell at one k-point, with the atoms held where r²SCAN left them after a search in PBEsol, and corrected for its size", "program": "VASP 6.6.1, with our DFT code for the band gap and the permittivities, and pydefect 0.10.1 for the correction", "known_error": "Hydrogen's levels were 0.13 eV from measured ones on average in eight semiconductors."}, "notes": ["Charges from +1 to −1 were calculated, in a supercell of 72 atoms whose images lie 9.8 Å apart. There, at one mean-value k-point, away from Γ, VASP relaxed twelve defect structures with PBEsol, and then, with r²SCAN, the best at each charge that the defect held. A relaxation stops, often at its first step in the second functional, once it is predicted to gain under 4 meV more in the first or 8 meV in the second, and that gain is counted. One that runs out of steps may have up to 50 meV left. The size correction (after Kumagai and Oba) uses a static permittivity of 10.8 to 11.2 by axis.", "Only its likeliest places were calculated, so a lower one may have been missed. Only the nearest neighbours are listed, so longer bonds may be left out.", "A shallow level's depth isn't the hybrid's own, since the model takes its mass and permittivity from the study in r²SCAN."], "structure": {"cell": {"a": 3.267, "c": 10.718}, "sites": [["In", "1a", 0, 0, 0], ["Ga", "1a", 0, 0, 0.4997], ["Ga", "1b", "1/3", "2/3", 0.2605], ["Ga", "1b", "1/3", "2/3", 0.7387], ["N", "1a", 0, 0, 0.2031], ["N", "1a", 0, 0, 0.6814], ["N", "1b", "1/3", "2/3", 0.4422], ["N", "1b", "1/3", "2/3", 0.9181]], "relaxed_in": "r²SCAN", "starting_structure": "a calculated one from the Alexandria database"}, "values": {"host_band_gap_eV": 2.09, "stable_charges": [1, 0], "transition_levels": [{"charges": "+1/0", "above_valence_band_eV": 2.07, "below_conduction_band_eV": 0.02, "kind": "shallow donor"}]}, "ground_state": {"method": "r²SCAN", "program": "our DFT code", "energy_above_hull_meV_per_atom": 64, "magnetic_order": "none"}, "notes_on_the_results": {"notes": ["VASP then ran DD-RSH-CAM on three of the defect's structures and on the perfect cell, with the atoms held. Those are the states that were stable in r²SCAN or might become so, and the hybrid hasn't tested any other charge. The valence-band top is the perfect cell's highest level, moved by r²SCAN's step from its k-point to the true top, and the gap of 2.1 eV is DD-RSH-CAM's by our DFT code. DD-RSH-CAM's share of exact exchange falls from 100% at short range to 16% at long range, which is the inverse of the crystal's electronic permittivity, and is half way between at 0.3 Å.", "As the Fermi level rises through the gap, the defect's charge goes from +1 to 0. (+1/0) is shallow: no deeper state of its electron was found, and a hydrogen-like model with a calculated band mass of 0.15 free-electron masses binds it by roughly 0.017 eV. No negative state was found to be stable in the gap (though the crossing (+1/−1) lies only 0.50 eV inside the conduction band).", "Counting from the valence-band top, the study from r²SCAN's energies, in HSE06's gap of 1.9 eV, has (+1/0) shallow, about 0.017 eV from the conduction-band bottom by a hydrogen-like model.", "At a charge of +1, it has 1 N at 1.04 Å.", "In DD-RSH-CAM some of the charge is in a band at a charge of 0, so that state is left out.", "These further numbers aren't settled. A state at a charge of 0 isn't counted, since some of the charge is in a band. If it is counted, then by DD-RSH-CAM's own states, at +1, 0 and −1, (+1/0) lies 0.61 eV inside the conduction band. The energy of so spread an electron depends on the cell. At its one k-point, the perfect crystal's lowest empty level lies 1.21 eV above the conduction-band bottom, and the electron gains up to 0.31 eV by exchange with itself.", "The remaining notes are on the crystal's structure and ground state.", "At its size, the gap in r²SCAN is typically 20 to 40% too narrow, by our tests, and can be under half the real one."]}, "run_times": {"this_property": ["Our DFT code, r²SCAN DFPT permittivity and Born charges with their ground state (8 atoms, 225 k-points, 972-point k-mesh for the density and further k-points of its own for the field's response): 67 s on 16 vCPUs (AMD EPYC).", "Our DFT code, RPA@r²SCAN dielectric matrix at one q-point with its ground state (8 atoms, 9 k-points, 889 empty bands, 150 eV screening cutoff): 14 s on 4 vCPUs (AMD EPYC).", "Our DFT code, DD-RSH-CAM single point (8 atoms, 192 k-points): 38 s on 16 vCPUs (AMD EPYC).", "Our DFT code, r²SCAN single point (8 atoms, 144 k-points): 4 s on 4 vCPUs (AMD EPYC).", "Our DFT code, HSE06 single point (8 atoms, 192 k-points): 21 s on 16 vCPUs (AMD EPYC).", "Our DFT code, r²SCAN single point with band energies (8 atoms, 225 k-points, bands at 4 k-points): 5 s on 4 vCPUs (AMD EPYC).", "Our DFT code, r²SCAN DFPT Γ-point phonons, permittivity and Born charges with their ground state (8 atoms, 225 k-points, 972-point k-mesh for the density and further k-points of its own for the field's response): 68 s on 16 vCPUs (AMD EPYC).", "pydefect, finite-size charge corrections, 14 runs: 2 to 3 s each on 4 vCPUs (AMD EPYC), summing to 37 s.", "Its runs, timed or not, include those on the perfect crystal, and the semilocal search for the defect's structures."]}}